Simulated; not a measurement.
{"formula": "Ca4NiO6", "space_group": "R-3c", "property": "band gap under pressure", "method": {"name": "r²SCAN+U (U = 2.4 eV on Ni), from cells of slightly less and more volume with the shape and atoms relaxed, at 0 K", "program": "dft", "known_error": "In our tests of r²SCAN on nine mostly stiff crystals without moments, the gap's dE/d ln V was on average 1.0 eV from the measured one and its dE/dP 7 meV per GPa, though a soft crystal's error per GPa can be many times that."}, "notes": ["The remaining notes are on the crystal's structure and ground state.", "In a compound of low-spin Fe, Co or Ni without moments, the gap in r²SCAN+U can be too wide as well as too narrow."], "caution": "Some of these results are doubtful; see the notes after them.", "values": {"gap_slope_with_pressure_meV_per_GPa": 5.1, "gap_slope_with_log_volume_eV": -0.64, "least_direct_gap_slope_with_log_volume_eV": -0.72, "hydrostatic_bulk_modulus_GPa": 125}, "structure": {"cell": {"a": 9.093, "c": 11.076}, "sites": [["Ca", "6a", 0, 0, 0.25], ["Ca", "18e", 0.3714, 0, 0.25], ["Ni", "6b", 0, 0, 0], ["O", "36f", 0.0296, 0.1847, 0.4005]], "relaxed_in": "r²SCAN+U (U = 2.4 eV on Ni)", "starting_structure": "a guess, made by putting other elements into another crystal's structure, and relaxing or resizing it with learned potentials"}, "ground_state": {"method": "r²SCAN+U", "program": "dft", "energy_above_hull_meV_per_atom": 4, "band_gap_eV": 1.87, "magnetic_order": "none"}, "notes_on_the_results": {"notes": ["With 2% less and more volume (steps of 0.02 in ln V), and the shape and atoms relaxed, the pressure changes by +2.60 and −2.38 GPa, which is a bulk modulus of 125 GPa. Each 1% of volume changes a by 0.36% and c by 0.28%.", "The r²SCAN+U gap changes by +13 meV when squeezed and by −13 meV when stretched, so dE/d ln V is −0.64 eV and dE/dP is 5.1 meV per GPa.", "The least direct gap changes by +14 meV when squeezed and by −15 meV when stretched, so its dE/d ln V is −0.72 eV and its dE/dP is 5.8 meV per GPa.", "A slope of under 1 eV in the volume is within the method's error, so even its sign is unsure."]}, "run_times": {"this_property": ["r²SCAN+U relaxation in a fixed cell, 5 runs (22 atoms, 128 k-points): from 20 s (2 steps) to 44 s (5 steps) on 16 vCPUs, summing to 2.1 min.", "r²SCAN+U single point with band energies, 3 runs (22 atoms, 128 k-points): from 6 s to 7 s (both of those: bands at 27 k-points) on 16 vCPUs (AMD EPYC), summing to 19 s.", "Together these used 39 vCPU-minutes."]}}